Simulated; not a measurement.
{"formula": "MnNb3(PO4)6", "space_group": "P1", "property": "effective masses", "method": {"name": "r²SCAN+U without spin–orbit coupling or phonons, as the bare bands' conductivity masses, averaged over each edge's carriers at 300 K", "program": "The DFT code and BoltzTraP2 26.3.1"}, "notes": ["A carrier's mass is the harmonic mean over directions.", "The distance to the next band is the least at one k-point, among the states within 0.1 eV of the edge.", "A density-of-states mass is that of one band with both spins which would hold as many carriers.", "The moments are held in their order, which a real crystal may have lost at 300 K. Another order, even of nearly the same energy, can halve or double a heavy mass.", "Values are capped at 50 mₑ. A heavier mass is only rough, and the interpolation's noise can make it far too light.", "These masses can depend strongly on the U, and with the same U two codes differed by a quarter in one of our tests. Real carriers in such a crystal may hop as small polarons, which are left out.", "Coordinates of k are in the reciprocal axes of the conventional cell.", "The remaining notes are on the crystal's structure and ground state.", "In our tests on oxides, the gap in r²SCAN with a U missed measured ones by 0.5 eV on average, and was about as often too wide as too narrow.", "r²SCAN+U can choose the wrong magnetic order, or give one to a crystal that really has none.", "With a U, an order of the d orbitals can distort a crystal far more than it really does."], "caution": "Some of these results are doubtful; see the notes after them.", "values": {"electron_mass_mₑ": 4.8, "electron_masses_by_direction_mₑ": {"at 2° from [011]": 2.2, "at 11° from [01−1]": 11, "at 11° from the normal to the bc plane": 13}, "electron_density_of_states_mass_mₑ": 3.9, "effective_density_of_conduction_states_at_300_K_per_cm3": 1.9e+20, "conduction_bottom_at": "Γ", "distance_to_the_next_conduction_band_of_its_spin_eV": 0.92, "distance_to_the_conduction_bottom_of_the_other_spin_eV": 1.01, "hole_mass_mₑ": 6.9, "hole_masses_by_direction_mₑ": {"at 12° from [101]": 4.2, "at 12° from [110]": 5.2, "at 3° from [011]": "over 50"}, "hole_density_of_states_mass_mₑ": 6.7, "effective_density_of_valence_states_at_300_K_per_cm3": 4.4e+20, "valence_top_at": "zone-boundary point k = (0, 0, 0.5)", "distance_to_the_next_valence_band_of_its_spin_eV": 1.0, "distance_to_the_valence_top_of_the_other_spin_eV": 1.05}, "structure": {"cell": {"a": 8.58, "b": 8.626, "c": 8.874, "alpha": 90.77, "beta": 118.07, "gamma": 119.61}, "sites": [["Mn", "1a", 0, 0, 0], ["Nb", "1a", 0.4242, 0.7113, 0.1406], ["Nb", "1a", 0.4297, 0.2137, 0.6488], ["Nb", "1a", 0.9934, 0.4965, 0.4933], ["P", "1a", 0.2044, 0.8231, 0.3159], ["P", "1a", 0.2052, 0.89, 0.8239], ["P", "1a", 0.488, 0.3802, 0.3121], ["P", "1a", 0.4962, 0.6112, 0.8166], ["P", "1a", 0.9314, 0.1048, 0.309], ["P", "1a", 0.9306, 0.3211, 0.8225], ["O", "1a", 0.0431, 0.8922, 0.847], ["O", "1a", 0.0477, 0.841, 0.1594], ["O", "1a", 0.0811, 0.6387, 0.3489], ["O", "1a", 0.0855, 0.729, 0.6525], ["O", "1a", 0.1148, 0.5042, 0.9843], ["O", "1a", 0.1264, 0.1361, 0.4817], ["O", "1a", 0.285, 0.5591, 0.6463], ["O", "1a", 0.3187, 0.2072, 0.1517], ["O", "1a", 0.3443, 0.0738, 0.7972], ["O", "1a", 0.3451, 0.9858, 0.4925], ["O", "1a", 0.3604, 0.864, 0.9841], ["O", "1a", 0.3639, 0.8117, 0.2875], ["O", "1a", 0.4682, 0.6111, 0.9764], ["O", "1a", 0.4705, 0.55, 0.2837], ["O", "1a", 0.4941, 0.3523, 0.4853], ["O", "1a", 0.5109, 0.4418, 0.7918], ["O", "1a", 0.6808, 0.7918, 0.8428], ["O", "1a", 0.7093, 0.4441, 0.349], ["O", "1a", 0.7195, 0.2787, 0.7965], ["O", "1a", 0.73, 0.9197, 0.2748], ["O", "1a", 0.9067, 0.2647, 0.3438], ["O", "1a", 0.921, 0.365, 0.6512], ["O", "1a", 0.9516, 0.1076, 0.1487], ["O", "1a", 0.952, 0.1609, 0.8419]], "relaxed_in": "r²SCAN+U (U = 1.7 eV on Mn)", "starting_structure": "a calculated one from the Materials Project"}, "ground_state": {"method": "r²SCAN+U", "program": "dft", "energy_above_hull_meV_per_atom": 0, "magnetic_order": "ferromagnetic", "kind_of_order_is_decided_in_this_method": false}, "notes_on_the_results": {"notes": ["Holes, whose edge lies at the zone-boundary point k = (0, 0, 0.5): 4.15 mₑ at 12° from [101], 5.19 at 12° from [110] and 1600 at 3° from [011], with a harmonic mean of 6.91. Their density-of-states mass, that of one band with both spins which would hold as many carriers as all their valleys do, is 6.74 mₑ. At the edge's own wavevector, the next band of its spin lies 1.15 eV lower. Among the states within 0.1 eV of the edge, that vertical distance falls to about 1.00 eV. The other spin's edge lies about 1.05 eV lower.", "HSE06 puts the conduction bottom at zone-boundary point k = (0.5, 0, 0), so the electrons' masses may differ from these.", "HSE06 puts the valence top at zone-boundary point k = (0.5, −0.5, 0), so the holes' masses may differ from these.", "The gap of these bands, 1.39 eV, is well under HSE06's, 2.99, but HSE06 can overstate the gaps of such compounds, so either may be the nearer.", "The remaining notes are on the crystal's structure and ground state.", "The crystal's relaxation began in space group R3 with 34 atoms in the primitive cell, and didn't keep that symmetry.", "The magnetic order is undecided, since the lowest states are too close to rank with confidence. The spins lie 8.6 Å or more apart and hardly couple, so they would be paramagnetic at all but the lowest temperatures.", "The gap depends on the order: in r²SCAN+U and on the same k-points, another state, with opposed spins and no net moment, has a gap that is 0.09 eV wider."], "on_the_method": {"known_error": "We have no test on magnets or on bands as narrow as its electrons' and holes', whose masses depend strongly on the functional and the U, and whose real carriers often hop as small polarons."}}, "run_times": {"this_property": ["r²SCAN+U single point with band energies, 5 runs (34 atoms, 120 k-points, spin-polarised): from 2.0 min (bands at 63 k-points) to 4.4 min (bands at 295 k-points) on 16 vCPUs (AMD EPYC), summing to 17 min.", "BoltzTraP2, band interpolation and Boltzmann transport (34 atoms, 2 bands, 379 irreducible k-points): 4 s on 4 vCPUs (AMD EPYC).", "Together these used 4.6 vCPU-hours."]}}